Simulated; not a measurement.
{"formula": "Ag2SiS3", "space_group": "C2/c", "property": "relaxed structure and formation energy", "method": {"name": "r²SCAN", "program": "dft", "known_error": "On compounds other than oxides and halides in our tests, it missed measured formation enthalpies by 0.06 eV per atom and volumes by 1.6% on average. Its competing phases and elements may have used any of our builds. Put on one zero, their energies agreed within 0.13 meV per atom in nine of ten, but about one magnetic run in fifty ended in another state."}, "notes": ["A learned potential took the relaxation's first steps, and DFT finished it. No distortion of lower symmetry was looked for, except any that an order of spins or orbitals brings, so the crystal may be unstable against one.", "The hull is built from a list of measured and predicted phases of these elements, in the same method. Most of those were relaxed by a learned potential and then loosely by DFT, which in a few left the potential's cell as it was.", "In our tests the cohesive energies of 22 transition metals missed by 0.4 eV per atom on average, and a compound carries its elements' errors in proportion.", "A label such as S1 counts that element's sites, in the structure's order.", "The formation energy is relative to fcc Ag, diamond Si and orthorhombic S₈.", "r²SCAN puts Cu's and Ag's filled d levels too high, so such a compound's gap is typically 0.6 to 1.1 eV too narrow, and can close."], "structure": {"cell": {"a": 11.406, "b": 7.126, "c": 6.339, "beta": 95.14}, "sites": [["Ag", "8f", 0.1649, 0.0137, 0.0044], ["Si", "4e", 0, 0.4207, 0.25], ["S", "4e", 0, 0.118, 0.25], ["S", "8f", 0.1236, 0.431, 0.9654]], "relaxed_in": "r²SCAN", "before_relaxation": {"source": "a calculated one from the Alexandria database", "space_group": "C2/c", "cell": {"a": 11.436, "b": 7.298, "c": 6.359, "beta": 95.62}, "sites": [["Ag", "8f", 0.1632, 0.0216, 0.0023], ["Si", "4e", 0, 0.4219, 0.25], ["S", "4e", 0, 0.123, 0.25], ["S", "8f", 0.1233, 0.4303, 0.9677]]}}, "values": {"formation_energy_eV_per_atom": -0.364, "energy_above_hull_meV_per_atom": 108, "cohesive_energy_eV_per_atom": 3.58, "band_gap_eV": 1.41, "gap_is_direct": false, "least_direct_gap_eV": 1.45, "density_g_per_cm3": 4.4, "volume_Å3_per_atom": 21.38, "magnetic_order": "none", "dimensions_of_bonding": 3, "is_polar": false, "nearest_neighbours_Å": {"Si–S": 2.15, "Ag–S": 2.43}, "neighbours": {"Ag": "4 S (3 at 2.43 to 2.65 and 1 at 3.02 Å) and 2 Ag at 3.18 Å [AgS₄, with angles of 70 to 141°]", "Si": "5 S (2 at 2.15, 1 at 2.16 and 2 at 2.39 Å) [SiS₅ trigonal bipyramid]", "S1": "1 Si at 2.16 Å and 4 Ag (2 at 2.54 and 2 at 2.65 Å)", "S2": "2 Si at 2.15 and 2.39 Å and 2 Ag at 2.43 and 3.02 Å"}, "shortest_distances_of_other_pairs_Å": {"Si–Si": 3.37, "Ag–Si": 3.86}, "lowest_mixture_of_other_formulas": [{"formula": "Ag10Si3S11", "space_group": "P-1", "share_of_atoms": 0.8, "formation_energy_eV_per_atom": -0.4, "structure_is_from": "the Materials Project"}, {"formula": "SiS2", "space_group": "Ibam", "share_of_atoms": 0.2, "formation_energy_eV_per_atom": -0.759, "structure_is_from": "the Materials Project"}], "energy_above_that_mixture_meV_per_atom": 108}, "measured": ["Measured on Ag2SiS3 (monoclinic, P21/c): density 4.3988 g/cm³ (calculated from X-ray cell)."], "notes_on_the_results": {"notes": ["Through its 4 S, Ag shares edges with 2 Ag and 1 Si, and corners with 4 Ag (Ag–S–Ag 75 to 147°) and 4 Si. Through its 5 S, Si shares edges with 2 Ag and 2 Si, and corners with 8 Ag.", "Another structure of this formula, one from the Materials Project in space group P2_1/c, lies 105 meV per atom below the crystal. That structure has a formation energy of −0.469 eV per atom and 21.5 Å³ per atom, and is listed with 24 atoms in its primitive cell. On its own mesh of k-points, that structure's gap is 1.9 eV in r²SCAN. The Materials Project or the COD lists a sample in that space group.", "No moments survive from a start with parallel spins.", "The band gap is indirect, from the zone-boundary point k = (1, 0, 0) to Γ. The least direct gap lies at Γ. Here k is in the reciprocal axes of the conventional cell."]}, "run_times": {"relaxation_and_ground_state": ["The learned potential PET-MAD, first guess at the structure, which DFT may not use (12 atoms): 17 s on 4 vCPUs (Intel Xeon).", "r²SCAN single point, 2 runs (12 atoms): 14 s (48 k-points, spin-polarised) and 23 s (160 k-points) on 4 vCPUs (AMD EPYC).", "r²SCAN relaxation (12 atoms, 48 k-points, 7 steps): 10 s on 16 vCPUs (AMD EPYC).", "r²SCAN single point with band energies (12 atoms, 48 k-points, bands at 83 k-points): 8 s on 16 vCPUs (AMD EPYC).", "r²SCAN single point with band energies (12 atoms, 48 k-points, bands at 10 k-points): 13 s on 4 vCPUs (AMD EPYC).", "Together these used 9.3 vCPU-minutes."]}}